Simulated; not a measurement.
{"formula": "SnP", "space_group": "Fm-3m", "property": "orbital make-up of the electronic states", "method": {"name": "r²SCAN, with Löwdin's projections of the states", "program": "our DFT code", "known_error": "In our tests on 61 crystals, our DFT code and VASP agreed within 0.05 eV on a centre and 1 point on a share nine times in ten, but another choice of orbitals often changes a share by 10 to 60% of itself, and typically moves a centre by 0.1 eV, or by 0.3 for an early metal's d and 0.7 for a metal's p."}, "notes": ["Our DFT code projects the states on free atoms' orbitals, made orthogonal by Löwdin's method, and our own script averages over energy, so counts and shares are approximate.", "A shell's centre is the mean energy of the middle 80% of its filled states, over all its element's atoms, and its marks are the means around their 10% and 90% points. Its count includes its share of the bonds, so a formally empty shell has one too.", "Energies are from the Fermi level, and states are counted down to −17 eV. A shell may have gaps between its marks, so its centre is a mean and needn't be a level. Weight in a distant band can pull a mark far out, and the centre too.", "Densities of states are of both spins, and are converged to about 5%, except beside narrow peaks and in dips. Those at the Fermi level are averaged over about 0.1 eV, so beside a steep edge they take in its tail.", "The rest of the states lies in shells that aren't named, such as most elements' outer s, or in no orbital, as between the atoms.", "These states are calculated without spin–orbit coupling, which would split Sn 5p.", "The remaining notes are on the crystal's structure and ground state.", "A real form can lie above another if it is made at high pressure or temperature. DFT can also misrank two forms, as r²SCAN puts rutile above anatase, and hcp Co above bcc."], "caution": "The crystal's structure or ground state is in some doubt; see the notes after the results.", "structure": {"cell": {"a": 5.552}, "sites": [["Sn", "4a", 0, 0, 0], ["P", "4b", 0.5, 0.5, 0.5]], "relaxed_in": "r²SCAN", "starting_structure": "a calculated one from the Materials Project"}, "values": {"filled_shells": {"Sn 5s": {"electrons_per_atom": 1.5, "centre_eV": -7.0, "lower_mark_eV": -11.9, "upper_mark_eV": -1.6}, "Sn 5p": {"electrons_per_atom": 2.1, "centre_eV": null, "lower_mark_eV": null, "upper_mark_eV": -1.2}, "P 3p": {"electrons_per_atom": 3.7, "centre_eV": -3.57, "lower_mark_eV": -7.6, "upper_mark_eV": -1.2}}, "states_at_the_fermi_level_per_eV_per_atom": 0.3, "mean_states_per_eV_per_atom_in_ranges_from_the_fermi_level": {"−1.5 to 0 eV": 0.35, "−0.3 to 0 eV": 0.29, "0 to 0.3 eV": 0.36, "0 to 1.5 eV": 0.33}, "shares_at_the_fermi_level_percent": {"P 3p": 39, "Sn 5p": 30, "Sn 5s": 23, "the rest": 8}, "states_at_the_fermi_level_per_eV_per_atom_of_its_element": {"Sn 5s": 0.14, "Sn 5p": 0.18, "P 3p": 0.24}}, "ground_state": {"method": "r²SCAN", "program": "our DFT code", "energy_above_hull_meV_per_atom": 56, "magnetic_order": "none"}, "notes_on_the_results": {"notes": ["Part of Sn 5p lies far down, among the s bands, which pull its lower mark down to −11.7 eV, and can pull its centre too, which comes out at −4.96 eV, so neither is given as a value.", "Within 1.5 eV of the Fermi level the density of states, per eV and atom and averaged over about 0.1 eV, is highest (0.58) at +0.45 eV. It stays above half of that from −0.18 to +0.72 eV. Within 1.5 eV of the Fermi level it is lowest (0.20) at +1.45 eV.", "The remaining notes are on the crystal's structure and ground state.", "The crystal lies 56 meV per atom above another structure of this formula, one from our own calculations in space group P-3."]}, "run_times": {"this_property": ["Our DFT code, r²SCAN single point with density of states (2 atoms, 11×11×11 k-mesh, 20×20×20 k-mesh for the density of states): 3 s on 4 vCPUs (AMD EPYC)."]}}